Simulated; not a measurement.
{"material": "amorphous Ta₀.₉Er₀.₁O₂.₄ on GaN", "family": "amorphous insulators on GaN and silicon carbide", "design": {"channel": "GaN", "host": "Ta", "guest": "Er", "share": 0.1, "nitrogen": 0}, "what": "one cell of amorphous Ta₀.₉Er₀.₁O₂.₄", "formula": "Er3Ta27O72", "method": "Quenched from the melt with the learned potential PET-MAD, which also gave the vibrations, and relaxed with its cell in r²SCAN (our DFT code). The gap with vibrations is from one snapshot, so its difference from the gap at rest is noisy. A gap is at Γ. It passes over one filled level for every 20 anions, and up to as many empty ones that are spread over fewer than ten atoms. The optical permittivity is from r²SCAN in VASP.", "check_against_measurements": {"summary": "Barriers for holes were compared with 18 photoemission values from three groups, mostly of simple oxides on GaN. A change of insulator within one group's values was 0.63 eV off, against 1.03 eV for predicting no change, but among the metal oxides alone it was hardly better than predicting no change. Barriers for electrons failed the same check (1.6 eV off, no better than no change), and oxynitrides, the interface's own dipole and the other properties are unchecked.", "properties": {"barrier for holes": {"bar": "missed, with an error in a change of 0.63 eV, where 0.5 was allowed and predicting no change gives 1.03", "least_change_taken_as_resolved": "0.65 eV"}}, "failed": {"barrier for electrons": "an error in a change of 1.63 eV, against a bar of 0.50 and 1.60 for predicting no change"}}, "known_limit": "Against 12 measured cases on GaN and SiC, ten of this method's conduction edges were within about 0.8 eV, as often high as low. MgO's was about 3 eV too low, and that of an oxide of Al and Ti 1.5 eV too high. So a change in the barrier for electrons between insulators was no better than predicting none. Where our DFT code holds a lanthanide's 4f shell in the core, it uses pslibrary's PAW files with an added f projector. That projector was set by agreement with VASP, so a repeat in VASP isn't wholly independent.", "caveats": ["The learned potential treated Er as Y. DFT has Er with its 4f shell in the core, so the edges leave out any 4f levels.", "By our own rule, a cell is partly crystallised if its cations' strongest Bragg peak is over half a perfect crystal's. Glassy ones have 0.15 to 0.4 of it, and some lie between.", "The hybrid's gaps of these glasses can miss those of real films by about 2 eV either way. Silica's is 9.9 eV against a measured 8.9 (Afanas'ev and Stesmans, 2000), and MgO's barriers on GaN are 2.3 eV for holes and 0.1 for electrons, against a measured 1.2 and 2.8 (Supardan and colleagues, 2019)."], "quench_ps": 13.8, "partly_crystallised": false, "density_g_cm3": 6.991, "optical_permittivity_zz": 3.77, "gap_ev": {"r2scan": 3.872, "hse06": 4.943, "dielectric_dependent_pbe0": 5.854, "dielectric_dependent_pbe0_with_vibrations": 5.357}, "cations": {"Er": {"anions_around": 7.0, "median_bond_angstrom": 2.371}, "Ta": {"anions_around": 5.63, "median_bond_angstrom": 1.962}}, "largest_force_left_ev_angstrom": 0.062, "structure_from_learned_potential": {"lattice_angstrom": [[11.594, 0.0, 0.0], [0.0, 11.594, 0.0], [0.0, 0.0, 11.594]], "sites_fractional": [["O", 0.5957, 0.2054, 0.227], ["Ta", 0.9281, 0.3689, 0.5074], ["Ta", 0.5847, 0.9394, 0.9038], ["Ta", 0.7312, 0.3892, 0.8731], ["O", 0.3657, 0.2826, 0.2919], ["O", 0.1605, 0.8928, 0.5023], ["O", 0.9651, 0.6235, 0.8008], ["Ta", 0.5909, 0.6548, 0.7949], ["Ta", 0.927, 0.9268, 0.9948], ["O", 0.5569, 0.9943, 0.5915], ["O", 0.4134, 0.2488, 0.0435], ["O", 0.9756, 0.0791, 0.4412], ["Ta", 0.1273, 0.0469, 0.4876], ["Ta", 0.8308, 0.415, 0.1205], ["O", 0.6582, 0.5165, 0.5714], ["O", 0.5639, 0.365, 0.8693], ["O", 0.6326, 0.7329, 0.4071], ["O", 0.3237, 0.7722, 0.1372], ["Ta", 0.2261, 0.8067, 0.9848], ["O", 0.9826, 0.1243, 0.1752], ["Ta", 0.4379, 0.6649, 0.0636], ["Er", 0.435, 0.8688, 0.2648], ["O", 0.11, 0.4867, 0.6979], ["O", 0.5557, 0.8412, 0.059], ["O", 0.9644, 0.5275, 0.5203], ["O", 0.9774, 0.3331, 0.0746], ["O", 0.1111, 0.6858, 0.0292], ["O", 0.7054, 0.5408, 0.7921], ["O", 0.7778, 0.5837, 0.3902], ["Ta", 0.3256, 0.137, 0.3311], ["O", 0.7228, 0.3272, 0.0277], ["O", 0.0682, 0.2505, 0.8659], ["Ta", 0.6161, 0.1052, 0.3393], ["O", 0.5121, 0.686, 0.226], ["O", 0.2783, 0.1307, 0.5042], ["O", 0.969, 0.289, 0.6331], ["O", 0.1709, 0.0845, 0.3264], ["Ta", 0.7033, 0.8655, 0.1401], ["O", 0.7793, 0.0936, 0.3385], ["O", 0.4557, 0.3942, 0.5686], ["O", 0.5639, 0.6428, 0.9532], ["O", 0.4246, 0.836, 0.4541], ["Ta", 0.2041, 0.825, 0.6592], ["O", 0.6365, 0.0563, 0.7998], ["O", 0.4131, 0.5158, 0.1007], ["O", 0.9329, 0.0916, 0.9522], ["Ta", 0.9185, 0.1735, 0.3098], ["O", 0.7231, 0.7738, 0.8029], ["O", 0.46, 0.0458, 0.3712], ["Er", 0.4948, 0.3584, 0.1644], ["O", 0.8365, 0.3067, 0.2449], ["O", 0.5724, 0.4598, 0.3561], ["Ta", 0.7158, 0.6577, 0.5252], ["O", 0.3549, 0.0521, 0.1856], ["O", 0.4938, 0.0477, 0.9718], ["O", 0.6247, 0.305, 0.6687], ["O", 0.3467, 0.7487, 0.6596], ["O", 0.7359, 0.7175, 0.1843], ["O", 0.4379, 0.1977, 0.699], ["Ta", 0.6289, 0.1319, 0.6546], ["O", 0.5965, 0.2026, 0.4751], ["O", 0.4827, 0.5425, 0.7422], ["O", 0.2829, 0.1208, 0.8557], ["O", 0.3031, 0.9436, 0.9927], ["O", 0.0987, 0.4752, 0.9265], ["Ta", 0.3415, 0.1094, 0.0206], ["Ta", 0.1621, 0.3767, 0.802], ["Ta", 0.4652, 0.853, 0.6034], ["O", 0.8627, 0.915, 0.1465], ["O", 0.1667, 0.6733, 0.5811], ["O", 0.8455, 0.7012, 0.6187], ["Ta", 0.6004, 0.3781, 0.499], ["O", 0.0243, 0.7921, 0.6744], ["O", 0.3259, 0.9591, 0.6601], ["Ta", 0.2887, 0.1286, 0.6962], ["O", 0.6896, 0.4949, 0.1694], ["Ta", 0.8821, 0.7764, 0.7809], ["O", 0.7344, 0.9323, 0.9832], ["O", 0.8161, 0.2765, 0.8094], ["Ta", 0.0298, 0.62, 0.6387], ["O", 0.9094, 0.9333, 0.814], ["O", 0.0791, 0.9078, 0.0233], ["Ta", 0.6489, 0.6083, 0.2838], ["O", 0.8469, 0.483, 0.9524], ["O", 0.0071, 0.2961, 0.3879], ["O", 0.1871, 0.8251, 0.8215], ["O", 0.7805, 0.1109, 0.6286], ["O", 0.3361, 0.6911, 0.937], ["O", 0.9074, 0.7588, 0.9507], ["Ta", 0.0378, 0.1978, 0.0263], ["O", 0.2072, 0.2696, 0.6818], ["O", 0.5101, 0.8344, 0.8056], ["O", 0.1893, 0.1728, 0.0653], ["Ta", 0.995, 0.5894, 0.9797], ["Ta", 0.4662, 0.3776, 0.7405], ["Er", 0.9341, 0.1375, 0.7464], ["O", 0.9358, 0.5488, 0.1287], ["O", 0.3228, 0.3909, 0.8249], ["O", 0.6229, 0.9458, 0.2578], ["O", 0.7741, 0.3443, 0.4814], ["O", 0.1133, 0.0665, 0.6549], ["O", 0.5893, 0.7319, 0.6254]]}, "structure_after_r2scan": {"lattice_angstrom": [[11.717, 0.188, 0.172], [0.188, 11.513, 0.293], [0.172, 0.293, 11.527]], "sites_fractional": [["O", 0.5967, 0.2162, 0.2273], ["Ta", 0.9288, 0.3748, 0.5034], ["Ta", 0.5821, 0.9298, 0.9063], ["Ta", 0.7318, 0.3923, 0.8779], ["O", 0.3623, 0.2831, 0.259], ["O", 0.1705, 0.8992, 0.5033], ["O", 0.9677, 0.6212, 0.7981], ["Ta", 0.5898, 0.6609, 0.7966], ["Ta", 0.9242, 0.9186, 0.992], ["O", 0.5636, 0.9967, 0.5847], ["O", 0.4028, 0.2389, 0.0178], ["O", 0.9709, 0.069, 0.4506], ["Ta", 0.1263, 0.0538, 0.4894], ["Ta", 0.8269, 0.4171, 0.1254], ["O", 0.6614, 0.522, 0.5807], ["O", 0.5628, 0.3674, 0.8869], ["O", 0.6393, 0.7379, 0.408], ["O", 0.3237, 0.7694, 0.1398], ["Ta", 0.2262, 0.7948, 0.9888], ["O", 0.9743, 0.1158, 0.1796], ["Ta", 0.4466, 0.6632, 0.0733], ["Er", 0.4358, 0.8773, 0.2537], ["O", 0.1064, 0.4825, 0.6975], ["O", 0.5526, 0.8435, 0.0737], ["O", 0.9782, 0.5304, 0.5141], ["O", 0.9648, 0.3229, 0.0679], ["O", 0.1121, 0.672, 0.0239], ["O", 0.706, 0.5428, 0.792], ["O", 0.7841, 0.5826, 0.3959], ["Ta", 0.3195, 0.1444, 0.3161], ["O", 0.7104, 0.3353, 0.0394], ["O", 0.0634, 0.2432, 0.8607], ["Ta", 0.6107, 0.1127, 0.3443], ["O", 0.5108, 0.6869, 0.2352], ["O", 0.2768, 0.1362, 0.4971], ["O", 0.9681, 0.2929, 0.6326], ["O", 0.1611, 0.1056, 0.3261], ["Ta", 0.7029, 0.8718, 0.1463], ["O", 0.7741, 0.0934, 0.3482], ["O", 0.4596, 0.409, 0.5838], ["O", 0.5732, 0.6507, 0.9596], ["O", 0.4328, 0.8464, 0.4451], ["Ta", 0.2099, 0.8205, 0.6584], ["O", 0.6299, 0.051, 0.8004], ["O", 0.4329, 0.5101, 0.1083], ["O", 0.9294, 0.0857, 0.9509], ["Ta", 0.9148, 0.1659, 0.3176], ["O", 0.725, 0.7754, 0.8], ["O", 0.4563, 0.0606, 0.3673], ["Er", 0.5116, 0.3402, 0.1026], ["O", 0.8349, 0.3066, 0.2526], ["O", 0.5785, 0.4709, 0.371], ["Ta", 0.7244, 0.66, 0.5274], ["O", 0.3476, 0.0442, 0.1822], ["O", 0.4808, 0.0333, 0.9679], ["O", 0.6221, 0.3041, 0.6835], ["O", 0.3558, 0.7479, 0.6537], ["O", 0.737, 0.7212, 0.1882], ["O", 0.44, 0.1941, 0.6936], ["Ta", 0.6283, 0.1318, 0.6541], ["O", 0.5972, 0.2129, 0.4792], ["O", 0.4831, 0.5477, 0.759], ["O", 0.2774, 0.1207, 0.846], ["O", 0.2841, 0.9405, 0.989], ["O", 0.0979, 0.4635, 0.9262], ["Ta", 0.3276, 0.1022, 0.0082], ["Ta", 0.1605, 0.3669, 0.7995], ["Ta", 0.4682, 0.8583, 0.5943], ["O", 0.8596, 0.9163, 0.1461], ["O", 0.1756, 0.6721, 0.5856], ["O", 0.8546, 0.7012, 0.616], ["Ta", 0.6054, 0.3851, 0.5103], ["O", 0.028, 0.794, 0.6714], ["O", 0.3288, 0.9594, 0.6556], ["Ta", 0.2942, 0.1326, 0.6827], ["O", 0.6963, 0.5058, 0.1764], ["Ta", 0.8835, 0.7774, 0.7773], ["O", 0.7313, 0.9266, 0.9827], ["O", 0.8182, 0.2773, 0.8185], ["Ta", 0.0334, 0.6213, 0.6333], ["O", 0.9083, 0.9336, 0.8104], ["O", 0.0722, 0.893, 0.0243], ["Ta", 0.6488, 0.6112, 0.2932], ["O", 0.845, 0.4822, 0.9538], ["O", 0.0015, 0.289, 0.3889], ["O", 0.1925, 0.8145, 0.8218], ["O", 0.7813, 0.1162, 0.6365], ["O", 0.3458, 0.6861, 0.9454], ["O", 0.907, 0.7521, 0.948], ["Ta", 0.0286, 0.1876, 0.0265], ["O", 0.2104, 0.2755, 0.6707], ["O", 0.51, 0.8313, 0.8081], ["O", 0.1808, 0.1693, 0.0623], ["Ta", 0.9965, 0.5817, 0.9764], ["Ta", 0.4674, 0.3835, 0.7512], ["Er", 0.9335, 0.1391, 0.7471], ["O", 0.9375, 0.5398, 0.1288], ["O", 0.3199, 0.3839, 0.8239], ["O", 0.6195, 0.9568, 0.2593], ["O", 0.7752, 0.3496, 0.4931], ["O", 0.1124, 0.074, 0.6547], ["O", 0.5935, 0.7375, 0.626]]}, "run_times": ["r²SCAN and HSE06 on the channel's crystal in our DFT code (4 atoms): 11 s on 16 vCPUs (Intel Xeon).", "melt, quench and vibrations of the glass with PET-MAD, 6 runs (102 atoms): 1,418 to 2,012 s each on 4 vCPUs (AMD EPYC).", "r²SCAN relaxation of the glass in our DFT code, 6 runs (102 atoms): 245 to 783 s each on 16 vCPUs (AMD EPYC, Intel Xeon).", "levels of the glass in our DFT code, once with HSE06 and twice with dielectric-dependent PBE0, 6 runs (102 atoms): 231 to 767 s each on 16 vCPUs (AMD EPYC, Intel Xeon).", "melt and quench of the insulator on the channel with PET-MAD, 10 runs (279 atoms): 890 to 1,611 s each on 16 vCPUs (AMD EPYC, Intel Xeon).", "r²SCAN relaxation of the stack in our DFT code, 10 runs (369 atoms): 392 to 779 s each on 16 vCPUs (AMD EPYC, Intel Xeon)."]}